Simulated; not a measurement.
{"formula": "ZnSn2O5", "space_group": "Cmcm", "property": "point defect", "of": {"defect": "Sn on Zn's site"}, "method": {"name": "DD-RSH-CAM supercell at one k-point, with the atoms held where r²SCAN left them after a search in PBEsol, and corrected for its size", "program": "VASP 6.6.1, with our DFT code for the band gap and the permittivities, and pydefect 0.10.1 for the correction", "known_error": "This sort of defect wasn't checked systematically, but donors' levels deeper than 0.1 eV were 0.4 eV from measured ones on average, and anion vacancies' 0.2 eV."}, "notes": ["Charges from +2 to 0 were calculated, in a supercell of 80 atoms whose images lie 10.3 Å apart. There, at one mean-value k-point, away from Γ, VASP relaxed ten defect structures with PBEsol, and then, with r²SCAN, the best at each charge that the defect held. A relaxation stops, often at its first step in the second functional, once it is predicted to gain under 4 meV more in the first or 8 meV in the second, and that gain is counted. One that runs out of steps may have up to 50 meV left. The size correction (after Kumagai and Oba) uses a static permittivity of 9.2 to 15.7 by axis.", "Only the nearest neighbours are listed, so longer bonds may be left out.", "The remaining notes are on the crystal's structure and ground state.", "The gap of an oxide of Zn, Cd, In or tetravalent Sn in r²SCAN is often half the real one."], "caution": "Some of these results are doubtful; see the notes after them.", "structure": {"cell": {"a": 3.937, "b": 10.326, "c": 10.28}, "sites": [["Zn", "4c", 0, 0.1823, 0.25], ["Sn", "8f", 0, 0.1368, 0.567], ["O", "4c", 0, 0.7752, 0.25], ["O", "8f", 0, 0.0513, 0.1135], ["O", "8f", 0, 0.3076, 0.06]], "relaxed_in": "r²SCAN", "starting_structure": "a calculated one from the Alexandria database"}, "values": {"host_band_gap_eV": 4.29, "stable_charges": [2, 1, 0], "further_charges_may_be_stable": true, "transition_levels": [{"charges": "+2/+1", "above_valence_band_eV": 4.2, "below_conduction_band_eV": 0.09, "kind": "shallow donor"}, {"charges": "+1/0", "above_valence_band_eV": 4.27, "below_conduction_band_eV": 0.02, "kind": "shallow donor"}]}, "ground_state": {"method": "r²SCAN", "program": "our DFT code", "energy_above_hull_meV_per_atom": 85, "magnetic_order": "none"}, "notes_on_the_results": {"notes": ["VASP then ran DD-RSH-CAM on two of the defect's structures and on the perfect cell, with the atoms held. Those are the states that were stable in r²SCAN or might become so, and the hybrid hasn't tested any other charge. The valence-band top is the perfect cell's highest level, moved by r²SCAN's step from its k-point to the true top, and the gap of 4.3 eV is DD-RSH-CAM's by our DFT code. These values leave out spin–orbit coupling, which hardly changes the ground state's gap. DD-RSH-CAM's share of exact exchange falls from 100% at short range to 26% at long range, which is the inverse of the crystal's electronic permittivity, and is half way between at 0.3 Å.", "As the Fermi level rises through the gap, the defect's charge goes from +2 to +1, then 0. (+2/+1) is shallow: no deeper state of its electron was found, and a hydrogen-like model with a calculated band mass of 0.25 free-electron masses binds it by roughly 0.087 eV. (+1/0) is shallow: no deeper state of its electron was found, and a hydrogen-like model with a calculated band mass of 0.25 free-electron masses binds it by roughly 0.022 eV. No negative state was found to be stable in the gap.", "Counting from the valence-band top, the study from r²SCAN's energies, in HSE06's gap of 2.7 eV, has (+2/+1) shallow, about 0.087 eV from the conduction-band bottom by a hydrogen-like model; (+1/0) shallow, about 0.022 eV from the conduction-band bottom by a hydrogen-like model.", "At a charge of +2, it has 6 O at 2.00 to 2.18 Å, where Zn had 6 O at 1.95 to 2.34 Å.", "In DD-RSH-CAM some of the charge is in a band at a charge of +1, so that state is left out.", "No run was made at a negative charge, since the search stops where PBEsol shows no level of the defect's own for more electrons, so such a state isn't ruled out.", "These further numbers aren't settled. A state at a charge of +1 isn't counted, since some of the charge is in a band. If it is counted, then by DD-RSH-CAM's own states, at +2 and +1, (+2/+1) lies 0.13 eV below the conduction-band bottom. The energy of so spread an electron depends on the cell. At its one k-point, the perfect crystal's lowest empty level lies 0.82 eV above the conduction-band bottom, and the electron gains up to 0.45 eV by exchange with itself.", "A shallow level's depth isn't the hybrid's own, since the model takes its mass and permittivity from the study in r²SCAN. In our tests on nine oxides of Zn, Cd or main-group metals, DD-RSH-CAM's gap was always wider than the measured one, by 0.7 eV on average. So this gap may be too wide, and levels may lie nearer one edge or both than is given."]}, "run_times": {"this_property": ["Our DFT code, r²SCAN DFPT permittivity and Born charges with their ground state (16 atoms, 80 k-points, further k-points of its own for the field's response): 52 s on 16 vCPUs (AMD EPYC).", "Our DFT code, RPA@r²SCAN dielectric matrix at one q-point with its ground state (16 atoms, 3 k-points, 872 empty bands, 150 eV screening cutoff): 14 s on 16 vCPUs (AMD EPYC).", "Our DFT code, DD-RSH-CAM single point (16 atoms, 81 k-points): 69 s on 16 vCPUs (Intel Xeon).", "Our DFT code, DD-RSH-CAM's screened stand-in single point with band energies (16 atoms, 81 k-points, bands at 3 k-points): 78 s on 16 vCPUs (AMD EPYC).", "Our DFT code, r²SCAN single point (16 atoms, 48 k-points): 11 s on 4 vCPUs (Intel Xeon Platinum 8259CL).", "Our DFT code, HSE06 single point with band energies (16 atoms, 81 k-points, bands at 3 k-points): 83 s on 16 vCPUs (Intel Xeon).", "Our DFT code, r²SCAN single point with band energies (16 atoms, 96 k-points, bands at 4 k-points): 12 s on 4 vCPUs (Intel Xeon 6975P-C).", "Our DFT code, r²SCAN DFPT Γ-point phonons, permittivity and Born charges with their ground state (16 atoms, 80 k-points, further k-points of its own for the field's response): 6.0 min on 4 vCPUs (Intel Xeon Platinum 8488C).", "pydefect, finite-size charge corrections, 9 runs: 2 to 4 s each on 4 vCPUs (AMD EPYC), summing to 25 s.", "Its runs, timed or not, include those on the perfect crystal, and the semilocal search for the defect's structures."]}}